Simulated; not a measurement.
{"formula": "Ce3Pb3Sn4", "space_group": "Cmmm", "property": "magnetic ground state among collinear orders", "method": {"name": "r²SCAN", "program": "dft", "known_error": "On compounds of Ce, Yb and the actinides in our tests, it told rightly whether a magnet has a net moment or is an antiferromagnet in 29 of 41, and gave moments to 30 of 43 that have no magnetic order. Its competing phases and elements may have used any of our builds. Put on one zero, their energies agreed within 0.13 meV per atom in nine of ten, but about one magnetic run in fifty ended in another state."}, "notes": ["The moments are spins alone, and a site's is that within a sphere whose radius is about 0.4 of its atom's shortest bond.", "A label such as Ce1 counts that element's sites, in the structure's order.", "The polarisation is averaged over about 0.1 eV.", "r²SCAN leaves the 4f electron of trivalent Ce at the Fermi level, which can make an insulator a metal. A partly filled 4f shell has several states in r²SCAN, and a calculation can end in one that is up to 0.1 eV per atom above the lowest.", "r²SCAN can give a metal moments that are too large, or that the real one lacks, and can choose the wrong order.", "The moment on Ce is the spin alone, without the orbital moment, which opposes the spin and is usually larger."], "caution": "Some of these results are doubtful; see the notes after them.", "values": {"magnetic_order": "ferrimagnetic", "kind_of_order_is_decided_in_this_method": false, "net_moment_μB_per_formula_unit": 1.13, "magnetisation_T": 0.046, "site_moments_μB": {"Ce1": -0.98, "Ce2": 1.02}, "spin_polarisation_at_fermi_level_percent": 1, "list_of_orders": [{"order": "spins opposed in half of the Ce2–Ce2 pairs at 4.06 Å, all of the Ce1–Ce1 pairs at 4.78 Å and none of the Ce1–Ce2 pairs at 4.92 Å", "energy_meV_per_magnetic_atom": -3.0}, {"order": "the ground state's order (spins opposed in none of the Ce2–Ce2 pairs at 4.06 Å, none of the Ce1–Ce1 pairs at 4.78 Å and all of the Ce1–Ce2 pairs at 4.92 Å)", "energy_meV_per_magnetic_atom": -1.4}, {"order": "spins opposed in half of the Ce2–Ce2 pairs at 4.06 Å, all of the Ce1–Ce1 pairs at 4.78 Å and all of the Ce1–Ce2 pairs at 4.92 Å", "energy_meV_per_magnetic_atom": -0.5}, {"order": "parallel spins", "energy_meV_per_magnetic_atom": 0}, {"order": "spins opposed in all of the Ce2–Ce2 pairs at 4.06 Å, none of the Ce1–Ce1 pairs at 4.78 Å and all of the Ce1–Ce2 pairs at 4.92 Å", "energy_meV_per_magnetic_atom": 2.8}]}, "structure": {"cell": {"a": 4.553, "b": 26.406, "c": 4.78}, "sites": [["Ce", "2a", 0, 0, 0], ["Ce", "4i", 0, 0.1864, 0], ["Pb", "2c", 0.5, 0, 0.5], ["Pb", "4j", 0, 0.0974, 0.5], ["Sn", "4i", 0, 0.4056, 0], ["Sn", "4j", 0, 0.2875, 0.5]], "relaxed_in": "r²SCAN", "starting_structure": "a calculated one from the Open Quantum Materials Database"}, "ground_state": {"method": "r²SCAN", "program": "dft", "energy_above_hull_meV_per_atom": 5}, "notes_on_the_results": {"notes": ["By their coarse meshes of k-points, the list's energies can be several meV off.", "The magnetic order is undecided, since the lowest states are too close to rank with confidence. One of them has opposed spins and no net moment, and the values are for another. Spins are parallel out to 4.78 Å, and opposed in all of the Ce1–Ce2 pairs at 4.92 Å and in none of the Ce2–Ce2 pairs at 6.27 Å.", "No state is clearly lower than this one, of those found from 14 collinear starts. The list's distances and energies, per Ce, are from rougher runs with fewer k-points, on the structure relaxed from parallel spins. With the full k-points, and relaxed only where that promised a gain, this state lies 0.7 meV per Ce below parallel spins. Relaxing this order promised next to no gain, so its structure is the one to which the parallel start relaxed. The list leaves out further states, from +2.7 up.", "Its bands and formation energy have no values with spin–orbit coupling, since the further runs for that didn't find the crystal's magnetic state again.", "The sizes of their spin moments in μB with the coupling, and in brackets without it, are: Ce 0.99 (0.98), net 1.13 (3.07) per formula unit."]}}